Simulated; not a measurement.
{"material": "amorphous Si₅₃B₂₂Ca₁₈Y₇ oxynitride with 30% N", "nominal_atomic_percent": {"B": 8.96, "Ca": 7.33, "N": 17.79, "O": 41.5, "Si": 21.58, "Y": 2.85}, "how_its_cells_were_made": "The learned potential PET-MAD-S 1.6 cooled 6 melts of about 101 atoms (starting temperature 4000 to 4400 K) at 110 to 120 K/ps, with its pressure corrected to DFT's, to 45% of their starting temperature, and then to 300 K in a few ps. VASP, in r²SCAN+rVV10 without spin, then relaxed each glass's atoms and volume at 0 K. Springs kept the hot anions from pairing. So fast a quench leaves more disorder than a real glass has, and the composition may really crystallise or unmix.", "cell": "Number 1 of 6. One cell's values scatter about the glass's.", "atoms_in_the_cell": {"B": 9, "Ca": 7, "N": 18, "O": 42, "Si": 22, "Y": 3}, "structure": {"method": "A learned potential's quench, last relaxed in r²SCAN+rVV10 by our DFT code.", "cubic_cell_side_angstrom": 10.706, "positions_angstrom": {"B": [[4.31, 6.79, 8.02], [4.5, 6.6, 1.85], [6.03, 1.16, 10.18], [9.37, 5.71, 0.56], [3.41, 4.5, 1.72], [9.81, 9.94, 9.78], [9.94, 10.24, 5.8], [4.02, 2.58, 9.99], [7.84, 6.02, 4.18]], "Ca": [[7.5, 9.25, 5.09], [2.34, 5.66, 9.86], [0.41, 8.52, 7.55], [2.64, 8.36, 0.97], [4.99, 1.33, 4.31], [5.78, 5.07, 9.95], [10.49, 7.6, 3.98]], "N": [[7.73, 5.66, 5.69], [6.83, 8.47, 10.15], [1.0, 2.52, 7.77], [3.6, 5.8, 1.17], [4.8, 6.51, 3.31], [10.08, 0.62, 9.38], [4.49, 7.09, 9.4], [5.09, 2.05, 0.15], [5.02, 7.93, 1.41], [7.32, 4.47, 8.16], [6.62, 1.12, 6.08], [10.17, 4.79, 1.21], [0.17, 10.67, 6.75], [3.27, 1.6, 9.22], [9.37, 8.84, 9.03], [4.54, 3.82, 2.45], [6.65, 1.85, 2.56], [5.15, 5.86, 7.2]], "O": [[9.23, 5.26, 3.95], [10.33, 4.33, 6.15], [6.99, 0.49, 0.19], [8.67, 2.86, 9.96], [6.81, 3.98, 1.0], [1.01, 7.54, 10.14], [3.68, 3.45, 7.17], [7.28, 9.73, 7.62], [0.48, 2.43, 0.32], [0.81, 9.87, 3.76], [3.11, 8.63, 3.27], [3.03, 1.13, 6.54], [9.09, 1.37, 1.31], [3.05, 5.35, 5.51], [0.73, 7.98, 1.95], [10.15, 9.64, 0.45], [9.1, 1.99, 7.23], [4.3, 9.75, 10.2], [3.06, 7.15, 7.45], [4.81, 10.08, 7.16], [7.44, 7.24, 7.8], [6.02, 1.06, 8.82], [5.53, 9.33, 3.99], [2.2, 3.87, 1.53], [7.91, 7.32, 3.69], [5.19, 4.11, 5.03], [2.72, 9.44, 5.68], [7.87, 10.03, 2.45], [2.09, 10.58, 0.4], [2.45, 9.95, 8.38], [2.92, 0.55, 3.51], [8.4, 5.47, 10.34], [6.96, 5.07, 3.37], [10.13, 4.57, 8.74], [9.02, 0.43, 5.12], [0.95, 7.05, 5.82], [1.57, 5.18, 7.64], [0.14, 2.74, 2.81], [8.38, 3.01, 4.95], [9.33, 7.11, 0.89], [3.81, 3.9, 9.85], [9.65, 8.91, 5.6]], "Si": [[10.66, 8.05, 0.56], [6.2, 0.23, 7.45], [10.47, 1.2, 7.75], [4.31, 4.65, 6.29], [6.95, 5.8, 7.22], [2.71, 2.24, 7.7], [5.74, 2.89, 1.53], [2.37, 9.86, 4.13], [8.94, 4.51, 5.4], [4.71, 8.24, 3.23], [3.23, 10.28, 6.95], [5.18, 8.34, 10.29], [8.58, 4.29, 9.19], [2.11, 6.23, 6.47], [9.74, 1.82, 10.53], [5.34, 4.91, 3.58], [0.59, 3.62, 1.52], [8.21, 1.64, 5.9], [7.56, 0.7, 1.7], [7.76, 8.56, 8.72], [3.01, 10.7, 9.78], [0.37, 4.07, 7.55]], "Y": [[7.47, 8.15, 1.61], [8.5, 3.55, 2.53], [0.9, 0.66, 2.16]]}}, "density": {"method": "The volume that VASP's r²SCAN+rVV10 gave after the learned potential's quench.", "known_error": "It was 4% from the measured density (root mean square) in 45 oxide glasses and dense films.", "g_per_cm3": 2.96}, "thermal_conductivity": {"method": "Calculated by the harmonic theory of Allen and Feldman, in r²SCAN+rVV10 without spin, by our plane-wave PAW DFT code. That relaxed the cell's atoms again at its volume, to 0.003 eV/Å, and found its force constants by perturbation theory, at 500 eV and Γ. They were interpolated to 4×4×4 wavevectors, with the long-ranged forces of the Born charges. A mode's diffusivity sums its couplings to the others by the heat flux, and we gave that sum's delta function a Gaussian's standard deviation of 1.5 meV, which is four spacings of the lower half of the modes. The modes have Bose–Einstein statistics, and the structure is frozen at every temperature. Anharmonicity, the long free paths of sound waves, any electrons' heat and a film's interfaces are left out.", "known_error": "It usually reads low, and it failed its check on films. For about 55 bulk oxide glasses at room temperature, it gave a median 0.8 of the measured value, and 0.65 to 1.1 for eight in ten. About a quarter of those were measured as diffusivities, which we multiplied by our own heat capacities. For 19 oxide and nitride films the median was 0.8 too, but that range was 0.5 to 1.6, and it predicted the changes between one laboratory's films no better than assuming none. In–Zn and In–Ga–Zn oxides read 0.45 to 0.75, and no oxide of Hf or Zr could be checked. Other temperatures are nearly unchecked, and the cold values can be much lower still, as Si₃N₄'s was at 100 K.", "at_300_k_w_per_m_k": 0.891, "along_x_y_and_z_at_300_k_w_per_m_k": [0.963, 0.897, 0.813], "by_temperature_w_per_m_k": {"100 K": 0.428, "150 K": 0.609, "200 K": 0.735, "250 K": 0.824, "300 K": 0.891, "400 K": 0.981, "500 K": 1.04, "600 K": 1.07}}, "dielectric_response": {"method": "Perturbation theory in r²SCAN+rVV10 by our DFT code, on a shifted 2×2×2 mesh, with the ions' part from the harmonic modes at Γ. One soft mode can dominate that part in a cell.", "known_error": "These weren't themselves checked against measurements. In 356 oxide cells both constants were a median 2% above those of a method in VASP, whose static constant erred by about 25% against measured oxides. That one was 1.6 to 1.8 times too high for five of nine films with much La or Zr, and only 0.4 to 0.6 of the four highest measured constants, those of Nb₂O₅, SrTa₂O₆, LaLuO₃ and a bismuth borate.", "electronic_dielectric_constant": 3.06, "static_dielectric_constant": 12.2, "mean_born_charges_e": {"B": 2.1, "Ca": 2.42, "N": -2.16, "O": -1.88, "Si": 3.23, "Y": 3.63}}, "run_times": ["r²SCAN+rVV10 relaxation, perturbation theory with a field and Allen–Feldman sums in our DFT code (101 atoms): 364 s on 16 vCPUs (AMD EPYC)."]}